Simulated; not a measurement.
{"formula": "Pb(OH)I", "space_group": "Pnma", "property": "refractive index and optical absorption", "method": {"name": "r²SCAN by independent particles, moved to HSE06's gap, without excitons, local fields, phonons or spin–orbit coupling", "program": "dft", "known_error": "In our tests on 54 crystals with direct gaps over 1.2 eV, it missed the refractive index measured below the gap by 3% on average, while Abbe numbers were about a quarter too high, and absorption near the edge was often only half the measured."}, "notes": ["If p, d or f levels of Pb and I form a band edge, spin–orbit coupling mixes them, which can brighten a weak or forbidden transition, though not one that parity forbids, and can shrink the spread between polarisations.", "The onsets share the error of HSE06's gap. In our tests on ten halides of Tl or Pb, HSE06 without spin–orbit coupling missed the measured gap by 0.3 eV on average, either way.", "In our tests on five halides of Tl or Pb, HSE06's gap with the coupling was 0.4 to 1.0 eV narrower than the measured one.", "Coordinates of k are in the reciprocal axes of the conventional cell.", "The remaining notes are on the crystal's structure and ground state.", "The gap in r²SCAN is typically 20 to 30% too narrow, by our tests.", "With spin–orbit coupling a gap in r²SCAN is usually too narrow, so it needn't be nearer the real one than the gap without."], "caution": "Some of these results are doubtful; see the notes after them.", "structure": {"cell": {"a": 7.915, "b": 4.233, "c": 10.557}, "sites": [["Pb", "4c", 0.1803, 0.25, 0.0794], ["O", "4c", 0.3858, 0.25, 0.4656], ["H", "4c", 0.3146, 0.25, 0.3911], ["I", "4c", 0.4483, 0.25, 0.8189]], "relaxed_in": "r²SCAN", "starting_structure": "a measured one from the Crystallography Open Database"}, "values": {"refractive_index_at_long_wavelengths": 2.3, "electronic_permittivity": 5.3, "refractive_index_at_589_nm": 2.43, "refractive_index_at_589_nm_by_polarisation": {"along a": 2.38, "along b": 2.42, "along c": 2.5}, "birefringence_at_long_wavelengths": 0.097, "birefringence_at_589_nm": 0.125, "abbe_number": 13, "onset_of_direct_absorption_at_1_per_μm_eV": 3.85, "onset_above_band_gap_eV": 0.16, "onset_of_direct_absorption_at_10_per_μm_eV": 4.01, "direct_absorption_at_589_nm_per_μm": 0, "efficiency_of_an_ideal_solar_cell_0.5_μm_thick_by_direct_absorption_percent": 0.2}, "ground_state": {"method": "r²SCAN", "program": "dft", "energy_above_hull_meV_per_atom": 0, "magnetic_order": "none"}, "notes_on_the_results": {"notes": ["Every transition is moved up by 0.45 eV, which makes the least direct gap 3.77 eV, as in HSE06. The band gap in HSE06 is 3.68 eV, and without phonons nothing is absorbed between the two.", "The transition across r²SCAN's least direct gap, at a point near k = (0.27, 0, 0), is forbidden or nearly so: its Kane energy 2|p|²/m is under 0.01 eV. The first transition at that point whose mean Kane energy is 1 eV or more lies 0.15 eV higher.", "Some polarisation reaches 1 per μm at 3.81 eV, and at 3.97 eV all of them do, a spread of 0.16 eV. By axis, it is first reached at 3.97 eV along a, 3.81 eV along b and 3.90 eV along c.", "Up to 11 eV, the mean ε₂, smoothed, has peaks of 11 at 4.9 eV and 3.4 at 8.8 eV.", "Spin–orbit coupling, which is left out, narrows the least direct gap by 0.58 eV, and may move the onsets by as much. A solar cell's efficiency could be far from this one."]}, "run_times": {"this_property": ["HSE06 single point with band energies (16 atoms, 20 k-points, bands at 10 k-points): 25 s on 16 vCPUs (AMD EPYC).", "r²SCAN single point with independent-particle optics, 2 runs (16 atoms, 48 k-points): 21 s (1 k-point for the optics, 31 empty bands) and 5.5 min (67 empty bands) on 4 vCPUs (AMD EPYC).", "Together these used 30 vCPU-minutes."]}}